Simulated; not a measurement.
{"formula": "CsPO2S", "space_group": "P-1", "property": "surface energy and band edges", "of": {"face": "(0 1 0)", "termination": "S, with Cs at 0.22 Å beneath it as cut"}, "method": {"name": "r²SCAN+rVV10 on a slab, with HSE06 for the band edges that are marked so", "program": "dft", "known_error": "In our tests on ten faces, ionisation energies were on average 0.4 eV off in HSE06 and 0.8 in r²SCAN, and up to 1.1 and 1.7 too low (MgO), and seven faces' affinities 0.3 and 0.4 eV off on average, and up to 0.9 and 1.2; the surface energy is untested."}, "notes": ["The cut breaks 10.1 Cs–S (3.62 to 3.66 Å) and 3.4 Cs–O (3.43 Å) bonds per nm², for the two new faces together.", "The slab is bare and stoichiometric. A learned potential (PET-OMat) chose its cut and starting positions, from which r²SCAN+rVV10 relaxed it, with its middle held. A reconstruction may have been missed.", "The remaining notes are on the crystal's structure and ground state.", "The gap in r²SCAN+rVV10 is typically 20 to 30% too narrow, by our tests."], "structure": {"cell": {"a": 7.616, "b": 7.843, "c": 8.548, "alpha": 83.96, "beta": 65.77, "gamma": 76.32}, "sites": [["Cs", "2i", 0.1475, 0.168, 0.129], ["Cs", "2i", 0.3387, 0.6368, 0.3411], ["P", "2i", 0.2129, 0.197, 0.5832], ["P", "2i", 0.4232, 0.9065, 0.7322], ["O", "2i", 0.0845, 0.1873, 0.4945], ["O", "2i", 0.2425, 0.0073, 0.6792], ["O", "2i", 0.4369, 0.2001, 0.4456], ["O", "2i", 0.4799, 0.965, 0.2368], ["S", "2i", 0.1388, 0.3915, 0.7403], ["S", "2i", 0.3218, 0.7359, 0.9126]], "relaxed_in": "r²SCAN+rVV10", "starting_structure": "a calculated one from the Materials Project", "slab": {"atoms": 60, "thickness_A": 22.9, "surface_cell": {"a": 7.62, "b": 8.55, "gamma": 114.2}}}, "values": {"surface_energy_J_per_m2": 0.18, "ionisation_energy_eV": 5.64, "electron_affinity_eV": 0.86, "ionisation_energy_hse06_eV": 6.14, "electron_affinity_hse06_eV": 0.58, "gap_at_face_eV": 4.77, "tensile_surface_stress_averaged_over_directions_N_per_m": 0.2, "outer_atoms_move_out_from_slab_middle_A": {"S": 0.04}}, "ground_state": {"method": "r²SCAN+rVV10", "program": "dft", "energy_above_hull_meV_per_atom": 15, "magnetic_order": "none"}, "run_times": {"this_property": ["The learned potential PET-OMat, first guess at the structure, which DFT may not use (20 atoms): 13 s on 4 vCPUs (AMD EPYC).", "The learned potential PET-OMat, screening and relaxations of candidate slabs, 3 runs (at most 128 atoms): from 94 s (1 face) to 9.9 min (15 faces) on 16 vCPUs, summing to 14 min.", "r²SCAN+rVV10 relaxation in a fixed cell, 6 runs (cell with vacuum): from 24 s (60 atoms, 6 k-points, 5 steps) to 80 s (60 atoms, 6 k-points, 8 steps) on 16 vCPUs, summing to 5.0 min.", "r²SCAN+rVV10 single point, 12 runs: from 6 s (20 atoms, 36 k-points) to 38 s (60 atoms, 9 k-points, cell with vacuum) on 16 vCPUs, summing to 3.0 min.", "r²SCAN+rVV10 single point with band energies, 4 runs: from 17 s (20 atoms, 3×3×3 k-mesh, bands at 1 k-point) to 88 s (60 atoms, 9 k-points, bands at 20 k-points, cell with vacuum) on 16 vCPUs, summing to 3.1 min.", "r²SCAN+rVV10 single point with band energies (20 atoms, 18 k-points, bands at 1 k-point): 17 s on 4 vCPUs (Intel Xeon).", "HSE06 single point with band energies (20 atoms, 18 k-points, bands at 1 k-point): 12 s on 16 vCPUs (AMD EPYC).", "HSE06 single point, 3 runs (40 atoms, 4 k-points, cell with vacuum): 34 to 63 s each on 16 vCPUs, summing to 2.5 min.", "Together these used 7.3 vCPU-hours.", "These runs were for 3 cuts of its faces together."]}}